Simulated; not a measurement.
{"formula": "SrTeS3", "space_group": "P2_1/m", "property": "spin–orbit splittings at the band edges", "method": {"name": "r²SCAN with spin–orbit coupling", "program": "dft", "known_error": "In our tests on 11 semiconductors with no atom heavier than tellurium, r²SCAN's split-off energies were typically 5% under the measured ones (in Carrier and Wei, arXiv:cond-mat/0403409), while its gaps are usually too narrow, and its spin splittings have had only one test against measurement (Sakano et al., arXiv:1205.3005)."}, "notes": ["The bands, and so the gap, were made self-consistent with spin–orbit coupling, with no atom moved.", "The crystal has an inversion, which with time reversal keeps every level twofold, so no band's spins are split.", "Coordinates of k are in the reciprocal axes of the conventional cell.", "The remaining notes are on the crystal's structure and ground state.", "Without spin–orbit coupling, a narrow gap in r²SCAN+rVV10 of a compound of Sb, Te, Hg or Tl can be too wide as well as too narrow."], "caution": "The crystal's structure or ground state is in some doubt; see the notes after the results.", "values": {"r²SCAN_gap_without_the_coupling_eV": 0.63, "r²SCAN_gap_with_the_coupling_eV": 0.58, "valence_top_at": "zone-boundary point k = (0.5, 0, 0)", "conduction_bottom_at": "zone-boundary point k = (0.5, 0, 0)", "valence_spin_splitting_meV": 0, "valence_spin_splitting_coefficient_α_eV_Å": 0, "conduction_spin_splitting_meV": 0, "conduction_spin_splitting_coefficient_α_eV_Å": 0}, "structure": {"cell": {"a": 7.777, "b": 3.961, "c": 8.25, "beta": 98.22}, "sites": [["Sr", "2e", 0.1599, 0.25, 0.2881], ["Te", "2e", 0.672, 0.25, 0.1709], ["S", "2e", 0.1185, 0.25, 0.9054], ["S", "2e", 0.5627, 0.25, 0.7941], ["S", "2e", 0.8179, 0.25, 0.4418]], "relaxed_in": "r²SCAN+rVV10", "starting_structure": "a calculated one from the Alexandria database"}, "ground_state": {"method": "r²SCAN+rVV10", "program": "dft", "energy_above_hull_meV_per_atom": 109, "magnetic_order": "none"}, "notes_on_the_results": {"notes": ["Without the coupling, neither edge is a threefold level that lies clear of the other bands, so no split-off energy is given.", "The remaining notes are on the crystal's structure and ground state.", "The crystal lies 109 meV per atom above another structure of this formula, one built by analogy with a form of SrSnS₃, in space group P2_12_12_1."]}, "run_times": {"this_property": ["r²SCAN single point, 2 runs (10 atoms): 8 s (36 k-points) and 16 s (150 k-points) on 4 vCPUs (Intel Xeon).", "r²SCAN single point with band energies (10 atoms, 90 k-points, bands at 167 k-points): 8 s on 16 vCPUs (Intel Xeon).", "r²SCAN single point with band energies, 2 runs (10 atoms, 90 k-points): 18 s (bands at 15 k-points) and 24 s (bands at 31 k-points) on 4 vCPUs (Intel Xeon).", "r²SCAN+SOC single point with band energies (10 atoms, 72 k-points, with a search for the band edges over many further k-points): 17 s on 16 vCPUs (Intel Xeon).", "Together these used 11 vCPU-minutes."]}}